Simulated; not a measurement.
{"formula": "Ba2HoPaSb4", "space_group": "P2/m", "property": "band gap", "method": {"name": "HSE06, without phonons or spin–orbit coupling", "program": "our DFT code", "known_error": "We have no test on a narrow gap among heavy atoms with 4f electrons in the core, and in our tests on 56 compounds of Tl, Pb or Bi, HSE06 without spin–orbit coupling missed the measured gap by 0.5 eV on average, and was usually too wide."}, "notes": ["Spin–orbit coupling, which is left out, splits the 5f bands of protactinium, and may change this gap markedly.", "Real 4f levels can lie within the gap, and absorb light below it.", "The gap with spin–orbit coupling isn't calculated, since our PAW files with 4f electrons in the core are only scalar-relativistic.", "Coordinates of k are in the reciprocal axes of the conventional cell.", "The remaining notes are on the crystal's structure and ground state.", "Few compounds of Pa have been made, so a missing competing phase is likelier than usual.", "Ho is calculated as trivalent, with its 4f electrons held in the core, so their moment and levels are left out. Its PAW file is pslibrary's, regenerated with an added f projector that was set by agreement with VASP.", "Spin–orbit coupling, which is left out, splits the 5f bands of protactinium, and may change the band gap markedly."], "caution": "The crystal's structure or ground state is in some doubt; see the notes after the results.", "values": {"band_gap_eV": 0.35, "gap_type": "direct", "valence_top_at": "Γ", "conduction_bottom_at": "Γ", "least_direct_gap_eV": 0.35, "band_gap_with_spin_orbit_eV": null}, "structure": {"cell": {"a": 7.846, "b": 4.593, "c": 8.291, "beta": 108.63}, "sites": [["Ba", "1a", 0, 0, 0], ["Ba", "1e", 0.5, 0.5, 0], ["Ho", "1f", 0, 0.5, 0.5], ["Pa", "1g", 0.5, 0, 0.5], ["Sb", "2m", 0.2426, 0, 0.7092], ["Sb", "2n", 0.2683, 0.5, 0.2921]], "relaxed_in": "r²SCAN+rVV10", "starting_structure": "a calculated one from the Alexandria database"}, "ground_state": {"method": "r²SCAN+rVV10", "program": "our DFT code", "energy_above_hull_meV_per_atom": 8, "band_gap_eV": 0.24, "magnetic_order_without_4f_moments": "none"}, "notes_on_the_results": {"notes": ["The valence bands are as high at the zone-boundary point k = (0.5, 0, −0.5), to within 0.01 eV.", "The remaining notes are on the crystal's structure and ground state.", "A further run in VASP shows that spin–orbit coupling may open, close or invert a gap in the ground state."]}, "run_times": {"this_property": ["Our DFT code, HSE06 single point with band energies, 2 runs (8 atoms, 54 k-points): 3.9 min (bands at 5 k-points) and 5.9 min (bands at 8 k-points) on 16 vCPUs (Intel Xeon)."]}}